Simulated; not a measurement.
{"formula": "Sr2GaSbO6", "space_group": "Fm-3m", "property": "infrared spectrum", "method": {"name": "r²SCAN, from the harmonic vibrations at Γ and the Born charges", "program": "dft", "known_error": "In our tests of r²SCAN on 200 measured infrared and Raman lines of 41 crystals, half of the frequencies were within 1.6% and nine in ten within 7%, soft ones worst, but no intensity was compared with a measurement."}, "notes": ["By symmetry, the optical modes are A1g + Eg + 2T2g, seen in Raman spectra alone; 4T1u, seen in infrared spectra alone; and T1g + T2u, seen in neither.", "Only a few kinds of bond are examined in naming a mode's motion, so it may also stretch others.", "The lines are at their harmonic, transverse frequencies, and a negative one is imaginary. Stability away from Γ wasn't calculated. Intensities are areas, averaged over directions and for a mole of the formula as it's written. A relative one has the largest as 100, and is null where symmetry forbids the line. Only the main shares of the kinetic energy are given.", "The values leave out spin–orbit coupling.", "The remaining notes are on the crystal's structure and ground state.", "A real form can lie above another if it is made at high pressure or temperature. DFT can also misrank two forms, as r²SCAN puts rutile above anatase, and hcp Co above bcc.", "The gap in r²SCAN is typically 20 to 30% too narrow, by our tests."], "caution": "Some of these results are doubtful; see the notes after them.", "structure": {"cell": {"a": 7.875}, "sites": [["Sr", "8c", 0.25, 0.25, 0.25], ["Ga", "4a", 0, 0, 0], ["Sb", "4b", 0.5, 0.5, 0.5], ["O", "24e", 0.2501, 0, 0]], "relaxed_in": "r²SCAN", "starting_structure": "a calculated one from the Materials Project"}, "values": {"infrared_active_lines": 4, "strongest_line_cm-1": null, "as_calculated_for_the_unstable_structure": {"strongest_line_cm-1": 676, "its_intensity_km_per_mol": 2968, "total_intensity_km_per_mol": 7664, "highest_polar_longitudinal_frequency_cm-1": 778, "lines": [{"frequency_cm-1": -121, "symmetry": "T1g", "relative_intensity": null, "raman_active": false, "kinetic_energy": "O 100%"}, {"frequency_cm-1": 132, "symmetry": "T2g", "relative_intensity": null, "raman_active": true, "kinetic_energy": "Sr 99%"}, {"frequency_cm-1": 134, "symmetry": "T1u", "relative_intensity": 43, "raman_active": false, "kinetic_energy": "Sr 61%, O 22%"}, {"frequency_cm-1": 239, "symmetry": "T2u", "relative_intensity": null, "raman_active": false, "kinetic_energy": "O 100%"}, {"frequency_cm-1": 247, "symmetry": "T1u", "relative_intensity": 93, "raman_active": false, "kinetic_energy": "Ga 59%, O 39%"}, {"frequency_cm-1": 325, "symmetry": "T1u", "relative_intensity": 23, "raman_active": false, "kinetic_energy": "Sb 54%, O 25%, Ga 21%"}, {"frequency_cm-1": 395, "symmetry": "T2g", "relative_intensity": null, "raman_active": true, "kinetic_energy": "O 99%"}, {"frequency_cm-1": 520, "symmetry": "Eg", "relative_intensity": null, "raman_active": true, "kinetic_energy": "O 100%", "motion": "stretches Sb–O and Ga–O"}, {"frequency_cm-1": 676, "symmetry": "T1u", "relative_intensity": 100, "raman_active": false, "kinetic_energy": "O 93%", "motion": "stretches Sb–O and Ga–O"}, {"frequency_cm-1": 816, "symmetry": "A1g", "relative_intensity": null, "raman_active": true, "kinetic_energy": "O 100%", "motion": "stretches Sb–O and Ga–O"}]}}, "ground_state": {"method": "r²SCAN", "program": "dft", "energy_above_hull_meV_per_atom": 6, "magnetic_order": "none"}, "notes_on_the_results": {"notes": ["The second strongest line, at 247 cm⁻¹, is 93% as strong as the strongest, so a small error could make them change places. No line or strength counts as a value, since the structure is unstable.", "The Born charges, as means over directions and each element's atoms, are 2.55 for Sr, 3.79 for Ga, 4.65 for Sb and −2.26 for O. A line's dipole needn't follow from the mean Born charges, since their principal values run from −3.23 to −1.77 for O. A flat surface's strongest phonon polariton, at which the permittivity is −1, lies at 754 cm⁻¹.", "An imaginary frequency means that in r²SCAN the crystal would distort along that vibration. Moving the atoms along the vibration at 121i cm⁻¹ would lower the space group to I4/m, R-3 or C2/m, or further, depending on how its components are combined.", "The remaining notes are on the crystal's structure and ground state.", "The crystal lies 6 meV per atom above another structure of this formula, one from the Materials Project in space group I4/m."]}, "run_times": {"this_property": ["r²SCAN DFPT Γ-point phonons, permittivity and Born charges with their ground state (10 atoms, 5×5×5 k-mesh, further k-points of its own for the field's response): 19 s on 16 vCPUs (AMD EPYC)."]}}